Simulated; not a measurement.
{"series": "Ions by the loss of F from IrOFₙ, in the gas", "what_changes": "the number of F ligands, n", "about": "These values are gathered from the members' own records, and the series may have further members that aren't given here. A pair of members is compared in the methods that have both. The methods disagree on it if two put it in opposite orders, each by more than any stated margin, and it's otherwise too close to tell if one is within that margin. Signs are counted likewise. A percentage is null where the mean size is within the margin. Agreement between methods doesn't show that they're right.", "quantities": [{"quantity": "the threshold at 0 K of dissociative attachment, with the electron on what is lost, in eV", "methods_and_checks": ["A threshold is the least energy that an electron has to bring for the parts at rest, with no barrier or resonance calculated, and a negative one means that the step gives out energy. Single points in PySCF, in a triple-zeta basis with diffuse functions (quadruple zeta for CCSD(T)), on ωB97X-D3(BJ) structures, with a shared spin–orbit shift and, unless the value is vertical, zero-point energy. A member may never have been made. Each ion has the lowest form that any start reached. Other isomers weren't searched for, and may lie lower. Thresholds of attachment aren't checked against measurements."], "members": [{"member": "e⁻ + IrOF → IrO + F⁻", "note": "The methods disagree on the spin of IrO: the doublet is lower in r²SCAN-D4, by up to 0.04 eV. The relaxed IrO is taken as the quartet in every method. ωB97M-V is 0.38 eV from CCSD(T) for this value, so the main value is unsure.", "ωB97M-V": 1.8, "PBE0-D3(BJ)": 1.78, "r²SCAN-D4": 2.14, "B2GP-PLYP-D3(BJ)": 2.0, "CCSD(T)": 2.18}, {"member": "e⁻ + IrOF2 → IrOF + F⁻", "ωB97M-V": -0.07, "PBE0-D3(BJ)": 0.13, "r²SCAN-D4": 0.29, "B2GP-PLYP-D3(BJ)": -0.27, "CCSD(T)": -0.36}, {"member": "e⁻ + IrOF3 → IrOF2 + F⁻", "ωB97M-V": -0.5, "PBE0-D3(BJ)": -0.39, "r²SCAN-D4": -0.08, "B2GP-PLYP-D3(BJ)": -0.37, "CCSD(T)": -0.38}, {"member": "e⁻ + IrOF4 → IrOF3 + F⁻", "ωB97M-V": -0.83, "PBE0-D3(BJ)": -0.61, "r²SCAN-D4": -0.38, "B2GP-PLYP-D3(BJ)": -0.93, "CCSD(T)": -0.92}], "agreement": {"margin": 0.05, "all methods": {"on_each_member's_sign": {"agree": 3, "disagree": 1}, "on_each_pair's_order": {"agree": 5, "disagree": 0, "too_close_to_tell": 1}}, "PBE0-D3(BJ) against ωB97M-V": {"on_each_member's_sign": {"agree": 3, "disagree": 1}, "on_each_pair's_order": {"agree": 6, "disagree": 0}, "mean_difference": 0.128, "mean_absolute_difference_as_percent_of_the_mean_size": 17.2, "mean_absolute_difference_in_changes_between_members_as_percent_of_their_mean_size": 9.7}, "r²SCAN-D4 against ωB97M-V": {"on_each_member's_sign": {"agree": 3, "disagree": 1}, "on_each_pair's_order": {"agree": 6, "disagree": 0}, "mean_difference": 0.393, "mean_absolute_difference_as_percent_of_the_mean_size": 49.1, "mean_absolute_difference_in_changes_between_members_as_percent_of_their_mean_size": 4.7}, "B2GP-PLYP-D3(BJ) against ωB97M-V": {"on_each_member's_sign": {"agree": 4, "disagree": 0}, "on_each_pair's_order": {"agree": 6, "disagree": 0}, "mean_difference": 0.0075, "mean_absolute_difference_as_percent_of_the_mean_size": 19.7, "mean_absolute_difference_in_changes_between_members_as_percent_of_their_mean_size": 17.2}, "CCSD(T) against ωB97M-V": {"on_each_member's_sign": {"agree": 4, "disagree": 0}, "on_each_pair's_order": {"agree": 5, "disagree": 0, "too_close_to_tell": 1}, "mean_difference": 0.03, "mean_absolute_difference_as_percent_of_the_mean_size": 27.5, "mean_absolute_difference_in_changes_between_members_as_percent_of_their_mean_size": 26.7}}}, {"quantity": "the threshold at 0 K of dissociative ionisation, in eV", "methods_and_checks": ["A threshold is the least energy that an electron has to bring for the parts at rest, with no barrier or resonance calculated, and a negative one means that the step gives out energy. Single points in PySCF, in a triple-zeta basis with diffuse functions (quadruple zeta for CCSD(T)), on ωB97X-D3(BJ) structures, with a shared spin–orbit shift and, unless the value is vertical, zero-point energy. A member may never have been made. Each ion has the lowest form that any start reached. Other isomers weren't searched for, and may lie lower. The check that follows covers only the members that are marked as within it. On 16 measured thresholds of dissociative ionisation (of halomethanes, three hydrides and three carbonyls), ωB97M-V is off by a mean of 0.25 eV (2.1%), which passes the limit of 3% that was set beforehand, as do its trends."], "members": [{"member": "e⁻ + IrOF → IrO⁺ + F + 2 e⁻", "note": "CCSD(T) is unsure, since its triples move it by 0.70 eV for this value.", "ωB97M-V": 14.49, "PBE0-D3(BJ)": 14.28, "r²SCAN-D4": 14.58, "B2GP-PLYP-D3(BJ)": 14.81, "CCSD(T)": 14.78}, {"member": "e⁻ + IrOF2 → IrOF⁺ + F + 2 e⁻", "note": "In the reference determinant of B2GP-PLYP-D3(BJ), IrOF⁺ is a mixture of spins (⟨S²⟩ is 0.90, against 0.75 for a pure doublet), which makes B2GP-PLYP-D3(BJ) less sure.", "ωB97M-V": 13.84, "PBE0-D3(BJ)": 13.89, "r²SCAN-D4": 14.16, "B2GP-PLYP-D3(BJ)": 13.89, "CCSD(T)": 13.67}, {"member": "e⁻ + IrOF3 → IrOF2⁺ + F + 2 e⁻", "ωB97M-V": 13.37, "PBE0-D3(BJ)": 13.32, "r²SCAN-D4": 13.52, "B2GP-PLYP-D3(BJ)": 13.27, "CCSD(T)": 13.34}, {"member": "e⁻ + IrOF4 → IrOF3⁺ + F + 2 e⁻", "ωB97M-V": 13.97, "PBE0-D3(BJ)": 13.86, "r²SCAN-D4": 13.95, "B2GP-PLYP-D3(BJ)": 14.06, "CCSD(T)": 13.94}], "agreement": {"margin": 0.05, "all methods": {"on_each_member's_sign": {"agree": 4, "disagree": 0}, "on_each_pair's_order": {"agree": 5, "disagree": 1}}, "PBE0-D3(BJ) against ωB97M-V": {"on_each_member's_sign": {"agree": 4, "disagree": 0}, "on_each_pair's_order": {"agree": 5, "disagree": 0, "too_close_to_tell": 1}, "mean_difference": -0.08, "mean_absolute_difference_as_percent_of_the_mean_size": 0.8, "mean_absolute_difference_in_changes_between_members_as_percent_of_their_mean_size": 24.1}, "r²SCAN-D4 against ωB97M-V": {"on_each_member's_sign": {"agree": 4, "disagree": 0}, "on_each_pair's_order": {"agree": 5, "disagree": 1}, "mean_difference": 0.135, "mean_absolute_difference_as_percent_of_the_mean_size": 1.0, "mean_absolute_difference_in_changes_between_members_as_percent_of_their_mean_size": 30.9}, "B2GP-PLYP-D3(BJ) against ωB97M-V": {"on_each_member's_sign": {"agree": 4, "disagree": 0}, "on_each_pair's_order": {"agree": 6, "disagree": 0}, "mean_difference": 0.09, "mean_absolute_difference_as_percent_of_the_mean_size": 1.0, "mean_absolute_difference_in_changes_between_members_as_percent_of_their_mean_size": 37.2}, "CCSD(T) against ωB97M-V": {"on_each_member's_sign": {"agree": 4, "disagree": 0}, "on_each_pair's_order": {"agree": 6, "disagree": 0}, "mean_difference": 0.015, "mean_absolute_difference_as_percent_of_the_mean_size": 0.9, "mean_absolute_difference_in_changes_between_members_as_percent_of_their_mean_size": 39.5}}}, {"quantity": "the threshold at 0 K of dissociative attachment, with the electron on what remains, in eV", "methods_and_checks": ["A threshold is the least energy that an electron has to bring for the parts at rest, with no barrier or resonance calculated, and a negative one means that the step gives out energy. Single points in PySCF, in a triple-zeta basis with diffuse functions (quadruple zeta for CCSD(T)), on ωB97X-D3(BJ) structures, with a shared spin–orbit shift and, unless the value is vertical, zero-point energy. A member may never have been made. Each ion has the lowest form that any start reached. Other isomers weren't searched for, and may lie lower. Thresholds of attachment aren't checked against measurements."], "members": [{"member": "e⁻ + IrOF → IrO⁻ + F", "ωB97M-V": 3.24, "PBE0-D3(BJ)": 3.03, "r²SCAN-D4": 3.21, "B2GP-PLYP-D3(BJ)": 3.33, "CCSD(T)": 3.33}, {"member": "e⁻ + IrOF2 → IrOF⁻ + F", "ωB97M-V": 0.78, "PBE0-D3(BJ)": 0.86, "r²SCAN-D4": 1.16, "B2GP-PLYP-D3(BJ)": 0.77, "CCSD(T)": 0.6}, {"member": "e⁻ + IrOF3 → IrOF2⁻ + F", "ωB97M-V": -0.14, "PBE0-D3(BJ)": -0.03, "r²SCAN-D4": 0.4, "B2GP-PLYP-D3(BJ)": 0.17, "CCSD(T)": 0.02}, {"member": "e⁻ + IrOF4 → IrOF3⁻ + F", "note": "The methods disagree on the spin of IrOF3⁻: the doublet is lower in B2GP-PLYP-D3(BJ), by up to 0.24 eV. The relaxed IrOF3⁻ is taken as the quartet in every method.", "ωB97M-V": -1.7, "PBE0-D3(BJ)": -1.51, "r²SCAN-D4": -1.05, "B2GP-PLYP-D3(BJ)": -1.37, "CCSD(T)": -1.59}], "agreement": {"margin": 0.05, "all methods": {"on_each_member's_sign": {"agree": 3, "disagree": 1}, "on_each_pair's_order": {"agree": 6, "disagree": 0}}, "PBE0-D3(BJ) against ωB97M-V": {"on_each_member's_sign": {"agree": 3, "disagree": 0, "too_close_to_tell": 1}, "on_each_pair's_order": {"agree": 6, "disagree": 0}, "mean_difference": 0.0425, "mean_absolute_difference_as_percent_of_the_mean_size": 10.1, "mean_absolute_difference_in_changes_between_members_as_percent_of_their_mean_size": 7.8}, "r²SCAN-D4 against ωB97M-V": {"on_each_member's_sign": {"agree": 3, "disagree": 1}, "on_each_pair's_order": {"agree": 6, "disagree": 0}, "mean_difference": 0.385, "mean_absolute_difference_as_percent_of_the_mean_size": 27.3, "mean_absolute_difference_in_changes_between_members_as_percent_of_their_mean_size": 14.0}, "B2GP-PLYP-D3(BJ) against ωB97M-V": {"on_each_member's_sign": {"agree": 3, "disagree": 1}, "on_each_pair's_order": {"agree": 6, "disagree": 0}, "mean_difference": 0.18, "mean_absolute_difference_as_percent_of_the_mean_size": 12.6, "mean_absolute_difference_in_changes_between_members_as_percent_of_their_mean_size": 7.9}, "CCSD(T) against ωB97M-V": {"on_each_member's_sign": {"agree": 3, "disagree": 0, "too_close_to_tell": 1}, "on_each_pair's_order": {"agree": 6, "disagree": 0}, "mean_difference": 0.045, "mean_absolute_difference_as_percent_of_the_mean_size": 9.2, "mean_absolute_difference_in_changes_between_members_as_percent_of_their_mean_size": 6.6}}}]}